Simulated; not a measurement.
{"formula": "EuV2PoO8", "space_group": "I-4m2", "property": "orbital make-up of the electronic states", "method": {"name": "r²SCAN, with Löwdin's projections of the states", "program": "our DFT code", "known_error": "In our tests on 61 crystals, our DFT code and VASP agreed within 0.05 eV on a centre and 1 point on a share nine times in ten, but another choice of orbitals often changes a share by 10 to 60% of itself, and typically moves a centre by 0.1 eV, or by 0.3 for an early metal's d and 0.7 for a metal's p."}, "notes": ["Our DFT code projects the states on free atoms' orbitals, made orthogonal by Löwdin's method, and our own script averages over energy, so counts and shares are approximate.", "A shell's centre is the mean energy of the middle 80% of its filled states, over all its element's atoms, and its marks are the means around their 10% and 90% points. Its count includes its share of the bonds, so a formally empty shell has one too.", "What a shell has below the lowest energy that is counted, as in the 2s bands of N, O and F, is left out, so its count can be short.", "Energies are from the valence-band top, and states are counted down to −12 eV. A shell may have gaps between its marks, so its centre is a mean and needn't be a level. Weight in a distant band can pull a mark far out, and the centre too.", "The shares of the highest filled and the lowest empty state are means over any states that are degenerate with them. Those within 0.3 eV can differ, since a flatter band nearby can outweigh that state.", "The rest of the states lies in shells that aren't named, such as most elements' outer s, or in no orbital, as between the atoms. Most metals' empty p shells aren't projected on, so their neighbours' counts and shares take in part of that weight.", "The d shell of Eu is wide enough to take in part of the neighbours' states, so its weight in the filled states can be too high.", "These states are calculated without spin–orbit coupling, which would split Eu 4f and Po 6p, and could mix or swap the make-up of the band edges.", "The remaining notes are on the crystal's structure and ground state.", "One compound that might be among its lowest competing phases, V₂Po₄O₉ (structure by analogy, space group Pnma, with 120 atoms in its primitive cell), went uncalculated, so the energy above the hull may be too low.", "Nearly all the compounds of Po from which the hull is built are copies of like elements' compounds, so a missing competing phase is likelier than usual.", "r²SCAN puts Eu's filled 4f levels too high, which narrows the gap of a compound of divalent Eu or closes it, and its volume can be 5% too small. It also binds trivalent Eu too weakly, by about 0.6 eV for each Eu atom beyond its usual error, in our test against measurement.", "Beside the open 4f shell of trivalent Ce, Eu or Yb, the gap in r²SCAN usually opens at the 4f levels, and was 4 to 8 times too narrow in our tests on five oxides.", "With spin–orbit coupling a gap in r²SCAN is usually too narrow, so it needn't be nearer the real one than the gap without.", "r²SCAN can choose the wrong magnetic order, or give one to a crystal that really has none."], "caution": "The crystal's structure or ground state is in some doubt; see the notes after the results.", "values": {"filled_shells": {"Eu 5d": {"electrons_per_atom": 1.0, "centre_eV": -5.46, "lower_mark_eV": -7.2, "upper_mark_eV": -4.0}, "Eu 4f": {"electrons_per_atom": 6.6, "centre_eV": -0.2, "lower_mark_eV": -0.5, "upper_mark_eV": 0.0}, "V 3d": {"electrons_per_atom": 2.9, "centre_eV": -5.87, "lower_mark_eV": -7.5, "upper_mark_eV": -3.6}, "Po 6p": {"electrons_per_atom": 1.5, "centre_eV": -7.53, "lower_mark_eV": -7.9, "upper_mark_eV": -4.6}, "O 2p": {"electrons_per_atom": 4.8, "centre_eV": -5.04, "lower_mark_eV": -7.1, "upper_mark_eV": -3.7}}, "shares_within_0.3_eV_of_the_valence_band_top_percent": {"Eu 4f": 90, "V 3d": 6, "O 2p": 2, "Po 6p": 1, "the rest": 1}, "shares_within_0.3_eV_of_the_conduction_band_bottom_percent": {"V 3d": 45, "Eu 4f": 28, "Po 6p": 13, "O 2p": 9, "Eu 5d": 1, "the rest": 4}, "shares_of_the_highest_filled_state_percent": {"Eu 4f": 98, "O 2p": 1, "Po 6p": 1}, "shares_of_the_lowest_empty_state_percent": {"Eu 4f": 72, "V 3d": 16, "Po 6p": 8, "O 2p": 2, "the rest": 2}, "other_spins_edge_below_the_valence_band_top_eV": 3.29, "other_spins_edge_above_the_conduction_band_bottom_eV": 0.24, "top_and_bottom_have_opposite_spins": false}, "structure": {"cell": {"a": 7.253, "c": 6.347}, "sites": [["Eu", "2a", 0, 0, 0], ["V", "2b", 0, 0, 0.5], ["V", "2c", 0, 0.5, 0.25], ["Po", "2d", 0, 0.5, 0.75], ["O", "8i", 0.1882, 0, 0.3337], ["O", "8i", 0.3234, 0, 0.9312]], "relaxed_in": "r²SCAN", "starting_structure": "a guess, made by putting other elements into another crystal's structure, with its cell estimated from like compounds, by learned potentials and a fit to DFT's volumes"}, "ground_state": {"method": "r²SCAN", "program": "our DFT code", "energy_above_hull_meV_per_atom": 11, "magnetic_order": "ferromagnetic"}, "notes_on_the_results": {"notes": ["The remaining notes are on the crystal's structure and ground state.", "Its Eu has a moment of about 6 μB, which marks it as trivalent, or nearly so. The real trivalent ion has no moment in its ground state, since its orbital moment, which is left out here, cancels its spin. r²SCAN also puts its one empty majority-spin 4f level at or just above the Fermi level, which closes any real gap or makes it far too narrow."]}, "run_times": {"this_property": ["Our DFT code, r²SCAN single point with density of states (12 atoms, 6×6×6 k-mesh, 12×12×12 k-mesh for the density of states, spin-polarised): 79 s on 16 vCPUs (Intel Xeon)."]}}